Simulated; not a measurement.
{"formula": "YMg4Pt2", "space_group": "P4_2/mnm", "property": "orbital make-up of the electronic states", "method": {"name": "r²SCAN, with Löwdin's projections of the states", "program": "our DFT code", "known_error": "In our tests on 61 crystals, our DFT code and VASP agreed within 0.05 eV on a centre and 1 point on a share nine times in ten, but another choice of orbitals often changes a share by 10 to 60% of itself, and typically moves a centre by 0.1 eV, or by 0.3 for an early metal's d and 0.7 for a metal's p."}, "notes": ["Our DFT code projects the states on free atoms' orbitals, made orthogonal by Löwdin's method, and our own script averages over energy, so counts and shares are approximate.", "A shell's centre is the mean energy of the middle 80% of its filled states, over all its element's atoms, and its marks are the means around their 10% and 90% points. Its count includes its share of the bonds, so a formally empty shell has one too.", "Energies are from the Fermi level, and states are counted down to −12 eV, or −17 for Y 4d. A shell may have gaps between its marks, so its centre is a mean and needn't be a level. Weight in a distant band can pull a mark far out, and the centre too.", "Densities of states are of both spins, and are converged to about 5%, except beside narrow peaks and in dips. Those at the Fermi level are averaged over about 0.1 eV, so beside a steep edge they take in its tail.", "The d shell of Y is wide enough to take in part of the neighbours' states, so its weight in the filled states and at the Fermi level can be too high.", "These states are calculated without spin–orbit coupling, which would split Pt 5d."], "caution": "Some of these results are doubtful; see the notes after them.", "values": {"filled_shells": {"Y 4d": {"electrons_per_atom": 2.1, "centre_eV": -2.38, "lower_mark_eV": -4.7, "upper_mark_eV": -0.2}, "Pt 5d": {"electrons_per_atom": 9.4, "centre_eV": -3.39, "lower_mark_eV": -4.1, "upper_mark_eV": -2.6}}, "states_at_the_fermi_level_per_eV_per_atom": 0.51, "mean_states_per_eV_per_atom_in_ranges_from_the_fermi_level": {"−1.5 to 0 eV": 0.37, "−0.3 to 0 eV": 0.48, "0 to 0.3 eV": 0.52, "0 to 1.5 eV": 0.47}, "shares_at_the_fermi_level_percent": {"Y 4d": 36, "Pt 5d": 9, "the rest": 55}, "states_at_the_fermi_level_per_eV_per_atom_of_its_element": {"Y 4d": 1.29, "Pt 5d": 0.16}}, "structure": {"cell": {"a": 7.963, "c": 4.43}, "sites": [["Y", "2a", 0, 0, 0], ["Mg", "8i", 0.1661, 0.5856, 0], ["Pt", "4f", 0.2643, 0.2643, 0]], "relaxed_in": "r²SCAN", "starting_structure": "a calculated one from the Alexandria database"}, "ground_state": {"method": "r²SCAN", "program": "our DFT code", "energy_above_hull_meV_per_atom": 73, "magnetic_order": "none"}, "notes_on_the_results": {"notes": ["Within 1.5 eV of the Fermi level the density of states, per eV and atom and averaged over about 0.1 eV, is highest (0.60) at +0.55 eV. Within 1.5 eV of the Fermi level it is lowest (0.27) at the lower end of that range.", "The rest of the states lies in shells that aren't named, such as most elements' outer s, or in no orbital, as between the atoms. At the Fermi level it is so large that the named shells are a poor description. Most metals' empty p shells aren't projected on, so their neighbours' counts and shares take in part of that weight."]}, "run_times": {"this_property": ["Our DFT code, r²SCAN single point with density of states (14 atoms, 200 k-points, 1,215-point k-mesh for the density of states): 30 s on 16 vCPUs (Intel Xeon)."]}}